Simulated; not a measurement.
{"step": "H2O2* → 2 OH*", "covered_by": "O*, 12 in the cell, or 11.9 a nm²", "face": "Rh(111)", "about": "Part of a network of reactions for the thermal atomic layer deposition of Rh on itself. The slab was cut from the crystal at rev-vdW-DF2's lattice (a = 3.811 Å), and is 6.6 Å thick, with its lowest 50% of atoms held. In rev-vdW-DF2's tests of this slab with Cl, CO and an adatom, a finer k-mesh than the energies' moved an energy of adsorption by up to 0.01 eV (0.6%), a wider cell (where the site was the same) by 0.04 eV (2.1%), and more held layers by 0.06 eV (3.0%), where the percentages are of those energies' mean size. The clean slab has no moment in rev-vdW-DF2, but r²SCAN+rVV10 has a magnetic state that is 3 meV an atom lower, which isn't used.", "method": "Plane-wave PAW DFT in our DFT code. rev-vdW-DF2 made the structures and vibrations, from starts that learned potentials proposed, and r²SCAN+rVV10, optB88-vdW and RPBE are single points on those structures. optB88-vdW is close kin to rev-vdW-DF2, so their agreement shows little. RPBE has no dispersion, so it binds large fragments too weakly, to the slab and to each other. A star marks what is adsorbed. Energies are electronic, with no zero-point energy unless they say so. PET-MAD ran with D3 dispersion. The slab is Rh64, with its lowest 32 atoms held, in a cell of 1.01 nm² by 22.5 Å, with a dipole correction. Its k-mesh is 2×2 shifted for structures and 3×3 shifted for energies, which are extrapolated from a Gaussian smearing of 0.2 eV. Each energy had a search for lower electronic states. rev-vdW-DF2's also tested for a magnet, and the other methods have spin only where it found one. In a bond or a structure the slab's atoms are marked (s) and the layer's (l), and z is from the slab's highest atom under the layer alone. Atoms count as bonded within 1.22 times the sum of their covalent radii plus 0.1 Å, and hollows of different stacking aren't told apart. Wavenumbers are with the slab held still, so by the reduced mass the stretch of a bond to one of its atoms is too low, by up to about half where that atom is much the lighter. The layer is held still too, so the stretch of a heavy atom's bond to one of its light atoms can be several times too low. The layer's copies are spectators, and whatever the equation names is added to them. Every structure has that same count, which stay whole on the slab but are arranged anew, and its energy is taken against the layer alone, as its own search arranged it, which needn't be the lowest way. What is added can squeeze the spectators into the rest of a small cell, which can cost more than on a wide face at this coverage. Only a metal atom that is added, bare or in a complex, may bond to spectators, and not if one of its ligands is their like. Any other bond to one counts as another species, and so as another step. Whether such a layer would form, or last at a process's temperature, isn't tested here. Each reactant and product is at its lowest found, in a cell of its own with the whole layer.", "the_layer_alone_in_rev-vdW-DF2": {"copies_by_their_bonds": {"O to 3 Rh": 12}}, "search": "The learned potential PET-MAD began 18 scans and 40 guesses with the bonds half made, tried tops in 112 further arrangements of the spectators, and refined the lowest. DFT tried 3 of its lowest paths, and a lower one may exist. Moves between sites, of the spectators too, are taken to be faster than the step.", "known_errors": ["Against 15 barriers of small molecules on Ru, Rh, Ir and NiAl, derived from measurements (three are those of functionals that match molecular beams, one of them RPBE), the mean absolute error was 0.41 eV (46% of the mean size) in rev-vdW-DF2, 0.50 (55%) in r²SCAN+rVV10, 0.35 (39%) in optB88-vdW and 0.16 (18%) in RPBE. On average rev-vdW-DF2 put the 7 from the gas 0.56 eV (77%) too low, the 5 splittings on the surface 0.29 eV (31%) too low and the 3 recombinations 0.28 eV (22%) too high. In rev-vdW-DF2, 29 differences between them of over 0.2 eV (0.87 on average) were 58% off, and 86% had the right sign. So rev-vdW-DF2 missed our pass mark (0.2 eV and 25%, with differences under 50% off and 85% right in sign). RPBE met it. Trends between faces are barely tested. No measured case had a halogen, a precursor or a large ligand, or was on Mo or a silicide.", "That check is of clean faces. Among spectators only two values were checked, water's binding among O on Ru and CO's barrier to burning among O on Rh (with 0.44 of a layer, against the measured 0.5), and the mean absolute error was 0.18 eV (20% of the mean size) in rev-vdW-DF2, 0.33 (37%) in r²SCAN+rVV10, 0.18 (21%) in optB88-vdW and 0.27 (30%) in RPBE. These are too few for a pass.", "A lower arrangement may exist. A fragment that is no step's reactant has seldom had such a start.", "Of 161 random states and tops on covered faces, a search twice as long from another seed found one lower by over 0.1 eV for 29 (18%), by 1.12 eV at most, and only a higher one for 25. It found one for 1 of the 2 that had none.", "In 14 random cases with no spin in the narrower cells, VASP's r²SCAN+rVV10 gave the saddles' heights over their two ends within 0.008 eV of this program's on average (1.0% of their mean size), and 0.04 eV at worst."], "outcome": "The top is a saddle that was converged on DFT's forces, with a negative curvature along its mode. DFT relaxations from its two sides gave the structures before and after it. Those could stop at 0.05 eV/Å, so either may be a shelf and no true minimum.", "top_above_the_reactants_eV": {"covered": {"rev-vdW-DF2": 0.43, "r²SCAN+rVV10": 0.6, "optB88-vdW": 0.39, "RPBE": 0.47, "range": "0.21 eV, 44% of their mean size (0.21 eV without RPBE)"}, "clean": {"rev-vdW-DF2": 0.04, "r²SCAN+rVV10": 0.04, "optB88-vdW": 0.03, "RPBE": 0.1}}, "top_above_the_free_molecule_eV": {"covered": {"rev-vdW-DF2": -0.23, "r²SCAN+rVV10": -0.3, "optB88-vdW": -0.35, "RPBE": 0.42, "range": "0.77 eV, 237% of their mean size (0.12 eV without RPBE)", "signs": "differ, but only by RPBE's"}, "clean": {"rev-vdW-DF2": -0.6, "r²SCAN+rVV10": -0.75, "optB88-vdW": -0.62, "RPBE": 0.03}}, "top_above_the_products_eV": {"covered": {"rev-vdW-DF2": 1.61, "r²SCAN+rVV10": 1.99, "optB88-vdW": 1.52, "RPBE": 1.38, "range": "0.61 eV, 38% of their mean size (0.47 eV without RPBE)"}, "clean": {"rev-vdW-DF2": 2.88, "r²SCAN+rVV10": 3.24, "optB88-vdW": 2.87, "RPBE": 2.46}}, "reaction_energy_eV": {"covered": {"rev-vdW-DF2": -1.18, "r²SCAN+rVV10": -1.38, "optB88-vdW": -1.13, "RPBE": -0.92, "range": "0.46 eV, 40% of their mean size (0.25 eV without RPBE)", "signs": "agree"}, "clean": {"rev-vdW-DF2": -2.84, "r²SCAN+rVV10": -3.21, "optB88-vdW": -2.83, "RPBE": -2.35}}, "rise_of_the_top_from_the_clean_face_eV": {"rev-vdW-DF2": 0.37, "r²SCAN+rVV10": 0.45, "optB88-vdW": 0.27, "RPBE": 0.39, "range": "0.18 eV, 49% of their mean size (0.18 eV without RPBE)", "signs": "agree"}, "rates": {"about": "By transition-state theory, at kT/h over the highest in free energy of the top and the two sides, with no tunnelling, diffusion or count of equivalent paths. Where two fragments meet, a constant is per site, and is to be multiplied by both coverages. The adsorbate's atoms vibrate harmonically on a rigid slab, with imaginary modes and those under 50 cm⁻¹ raised to that, which understates the entropy of what is loosely bound. They leave out the layer's own vibrations and the entropy of its arrangements.", "°C": [200, 300, 400], "forward": {"rev-vdW-DF2_zero_point_change_to_the_top_eV": -0.09, "rev-vdW-DF2_prefactor_over_the_top_at_300_°C_per_s": "4.6e+12", "log10_rate_constant_per_s": {"rev-vdW-DF2": [9.0, 9.7, 10.2], "r²SCAN+rVV10": [7.2, 8.2, 8.9], "optB88-vdW": [9.4, 10.1, 10.5], "RPBE": [8.6, 9.4, 9.9], "range": [2.2, 1.9, 1.6], "range_without_RPBE": [2.2, 1.9, 1.6]}}, "backward": {"rev-vdW-DF2_zero_point_change_to_the_top_eV": -0.08, "rev-vdW-DF2_prefactor_over_the_top_at_300_°C_per_s": "8.9e+13", "log10_rate_constant_per_s": {"rev-vdW-DF2": [-2.4, 0.5, 2.6], "r²SCAN+rVV10": [-6.5, -2.8, -0.3], "optB88-vdW": [-1.6, 1.2, 3.2], "RPBE": [-0.1, 2.5, 4.2], "range": [6.4, 5.3, 4.5], "range_without_RPBE": [4.9, 4.0, 3.5]}}, "from_the_gas": {"about": "Of an ideal gas that is trapped at every collision, and then either leaves or takes this step, on 15 sites a nm². It assumes a free way to where the path begins, which may be a ready hole in the layer, so the real chance may be orders of magnitude lower.", "collisions_per_site_and_s_at_10_Pa": [14000.0, 13000.0, 12000.0], "log10_chance_per_collision_if_the_way_in_is_free": {"rev-vdW-DF2": [-0.8, -1.0, -1.2], "r²SCAN+rVV10": [-0.2, -0.5, -0.7], "optB88-vdW": [-0.1, -0.3, -0.4], "RPBE": [-7.6, -6.7, -6.0], "range": [7.5, 6.4, 5.6], "range_without_RPBE": [0.7, 0.7, 0.8]}}}, "in_rev-vdW-DF2": {"apart": {"H2O2*": "O to 1 Rh", "OH*": "O to 2 Rh"}, "along_the_path": {"before": {"eV_against_the_top_on_the_structures_mesh": -0.45, "parting_O1–O3_Å": 1.47, "bonded": "O to 1 Rh"}, "top": {"eV_against_the_top_on_the_structures_mesh": 0.0, "parting_O1–O3_Å": 1.99, "bonded": "O to 1 Rh"}, "after": {"eV_against_the_top_on_the_structures_mesh": -0.88, "parting_O1–O3_Å": 2.5, "bonded": "O to 1 Rh (×2)"}}, "at_the_top": {"bonds_to_the_slab_Å": {"O1–Rh(s)": [1.97]}, "own_bonds_Å": {"O1–H2": 0.98, "O3–H4": 0.98}, "bader_charge_e": -0.29, "bader_charges_e": {"O1": -0.75, "H2": 0.58, "O3": -0.66, "H4": 0.54}, "work_function_eV": {"the_layer_alone": 6.73, "with_it": 6.61}, "moment_of_the_cell_μB": 0.67, "wavenumbers_cm-1": "187i 91 116 136 150 348 432 526 729 853 3548 3597", "to_the_nearest_spectators_Å": ["H4–O(l) 2.39", "H2–O(l) 2.49", "H2–O(l) 2.53"], "structure_Å": "O1 0.00 0.00 1.84; H2 0.40 0.81 2.22; O3 1.57 -0.89 2.68; H4 1.01 -1.65 2.95; Rh(s) 0.07 -0.02 -0.13; O(l) 0.07 -2.94 1.18; O(l) 0.07 3.07 1.22; O(l) 2.59 1.52 1.14"}}, "notes": ["On the clean face, the saddle's mode hardly changes the reacting O–O distance, so it's mainly another motion, such as a turn, a slide or an approach to the slab."], "doubts": ["The barrier to getting through the layer from the gas has no estimate here, and may be what limits this step.", "Some of these results are doubtful; see the notes after them."], "notes_on_the_results": {"doubts": ["In rev-vdW-DF2 1 of 3 starts of H2O2* on the clean face didn't stay as they were. The lowest of those became 2 OH*, 2.79 eV below the given state, which may be short-lived.", "The top has a moment, but r²SCAN+rVV10 would make the whole slab a magnet. So that method ran without spin, and its energy includes rev-vdW-DF2's change with spin, of -0.08 eV."]}, "run_times": ["a search for a fragment's layers with the learned potential PET-MAD (84 atoms): 712 s on 16 vCPUs (AMD EPYC).", "anneals by molecular dynamics, and relaxations with a learned potential, and not DFT (76 atoms): 110 s on one shared H100.", "relaxations with a learned potential, and not DFT (76 atoms): 1 s on one shared H100.", "rev-vdW-DF2 relaxation of a slab in our DFT code, 5 runs (76 atoms): 27 to 94 s each on 16 vCPUs (AMD EPYC, Intel Xeon).", "rev-vdW-DF2 single point on a slab in our DFT code, with a search for lower electronic states, 6 runs (76 to 80 atoms): 16 to 584 s each on 16 vCPUs (AMD EPYC, Intel Xeon).", "a search for a fragment's poses with the learned potential PET-MAD (68 atoms): 229 s on 16 vCPUs (AMD EPYC).", "a search for a step's saddles with the learned potential PET-MAD, 2 runs (68 to 80 atoms): 931 to 2,675 s each on 16 vCPUs (AMD EPYC, Intel Xeon).", "a search for a fragment's poses among spectators with the learned potential PET-MAD (80 atoms): 244 s on 16 vCPUs (Intel Xeon).", "rev-vdW-DF2 search for a saddle and its ends in our DFT code, with the learned potential PET-MAD choosing the steps, 2 runs (80 atoms): 960 to 1,273 s each on 16 vCPUs (AMD EPYC, Intel Xeon).", "r²SCAN+rVV10 single point on a slab in our DFT code, with a search for lower electronic states, 3 runs (76 to 80 atoms): 114 to 497 s each on 16 vCPUs (AMD EPYC, Intel Xeon).", "optB88-vdW single point on a slab in our DFT code, with a search for lower electronic states, 3 runs (76 to 80 atoms): 37 to 487 s each on 16 vCPUs (AMD EPYC, Intel Xeon).", "RPBE single point on a slab in our DFT code, with a search for lower electronic states, 3 runs (76 to 80 atoms): 30 to 507 s each on 16 vCPUs (AMD EPYC, Intel Xeon).", "rev-vdW-DF2 force constants of an adsorbate by finite differences in our DFT code, 2 runs (80 atoms): 793 to 972 s each on 16 vCPUs (Intel Xeon)."]}